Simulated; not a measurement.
{"series": "Guests making the same hops into vacancies of amorphous TaB₂, in which only the guest changes", "guest": "V", "host": "amorphous TaB₂", "what": "One V atom on a site of Ta, hopping into a vacancy of that site's element beside it. A real glass needn't diffuse by vacancies, which can close up, above all when it's warm.", "method": "Plane-wave PAW DFT in our DFT code, in neutral cells at the host's own lattice, with a Gaussian smearing of 0.1 eV and no vibrational terms. r²SCAN relaxed the atoms to about 0.025 eV/Å, and ran climbing-image elastic bands to 0.06, at the one k-point (¼, ¼, ¼) and without the program's default test that a top has only one unstable direction. Its energies are single points with a search for lower electronic states, on a shifted 2×2×2 mesh, with a smooth cutoff centred on 510 eV, and are extrapolated to no smearing. PBEsol and RPBE have the same structures, scaled to the host's volume in that functional, with no relaxation or search of their own, so a very low barrier can come out negative. They start from r²SCAN's state, or for a foreign guest from V to Ni afresh, with a moment on it.", "search": "The learned potential PET-MAD-S 1.6 tried 24 random vacancies, each with up to three of its nearest like atoms. 24 stayed open at both ends of a hop with a barrier, and each took its easiest such hop. r²SCAN ran 12 of them for the host's own atom, and these are among those that it confirmed. So they aren't a fair sample of all its sites, and probably favour that atom over a guest. A guest starts from that atom's band. The potential also relaxed three bowed paths for it, and r²SCAN ran the lowest that went another way, if that was about as low. Other neighbours' hops, and the vacancy's way back round the guest, weren't tried.", "definitions": "The substitution energy is that of exchanging a host atom for the guest, with both elements as reservoirs. It and the binding count from any lower state to which the host relaxed once its atom was put back (host_settled_by_eV). A vacancy's formation energy is against its own element too. The binding is positive where the guest makes the vacancy cheaper to form. The barrier is the path's top over its start. The activation over the host's own atom is the guest's barrier, less that atom's on the same hop and less the binding. An element's reference is its crystal, relaxed in each functional: body-centred cubic V; body-centred cubic Ta. A rate is (kT/h) exp(−barrier/kT), with that prefactor assumed, for a guest that is already at the start. It ignores the hop back, and so is no rate of diffusion. Neighbours lie within 0.45 Å of the sum of the two covalent radii. Charges and volumes are Bader's, and are null where the program warned of unstable basins at or beside the guest, and for Be, whose charges proved erratic. Moments are Hirshfeld's, and in a host that is otherwise no magnet a small one on the cell alone may be an artefact. atoms_near lists those within 3.6 Å of the guest, by their x, y and z from it in Å. band is at the one k-point, and gives each image's distance of the guest from its start in Å, and its energy in eV. Of the other bands, an unfinished one was usually stopped as too high, so its top is no saddle, and one to no well ends under 0.05 eV below its top. band's_warnings are the program's own codes. estimated_change_at_a_relaxed_volume_eV comes from the pressures and the bulk modulus, and isn't included in any value.", "lab_check": "This sort of host hasn't been checked. In metallic glasses, changes between guests in the main method's mean activation over the host's own atom missed those in measured activation energies of diffusion by 105% of their size.", "known_errors": "Sites differ, and one guest's barriers in one host scatter by a median 60% of their mean. A missed path leaves a barrier too high. Twice as many bowed paths from another seed moved 48 barriers by a mean of 0.000 eV (0.0% of their mean size). Going from the one k-point to the mesh moved 1309 barriers of voids and vacancies by a mean of 0.05 eV (5% of their mean size), and a 3×3×3 mesh then moved 16 voids' barriers by a mean of 0.02 eV (1% of their mean size). VASP's r²SCAN, on the same structures, differed from 23 barriers by a mean of 0.005 eV (0.5% of their mean size). The test of a top's order left 13 voids' barriers unchanged, 12 of them in metallic glasses. Three more, in trial cells of nitrides, gave no comparison, as the repeat found a lower start. No larger cell was tried.", "the_host": {"cells": "3 periodic cells with no surface, chosen from four or five for a low energy and no strong Bragg peak, though so small a cell can be partly ordered or demixed. Learned potentials quenched them from the melt (NEP89, under 1 GPa, at about 40 K/ps). The learned PET-MAD-S 1.6 annealed each briefly and kept whichever of 520 or more local disturbances, swaps of unlike atoms among them, lowered it, and r²SCAN relaxed it to about zero stress. Such a glass can still settle further, and a deposited film can be more porous, less pure or crystalline.", "atoms_in_a_cell": {"B": 80, "Ta": 40}, "in_r²SCAN_without_spin": {"density_g_cm3": 11.28, "one_cell's_rough_bulk_modulus_GPa": 250, "states_at_the_Fermi_level_per_eV_and_atom": 0.24, "mean_Bader_charges_e": {"B": -0.72, "Ta": 1.44}}}, "over_the_hops": {"on_Ta_sites": {"substitution_energy_eV": {"count": 4, "mean": {"r²SCAN": -0.01, "PBEsol": 0.06, "RPBE": 0.0}, "r²SCAN's_range": [-0.46, 0.47], "r²SCAN's_standard_error": 0.19, "methods'_agreement_beyond_0.05_eV": {"on_each_member's_sign": {"agree": 2, "disagree": 0, "too_close_to_tell": 2}, "on_each_pair's_order": {"agree": 6, "disagree": 0}}}, "binding_to_the_vacancy_eV": {"count": 4, "mean": {"r²SCAN": -0.17, "PBEsol": -0.17, "RPBE": -0.16}, "r²SCAN's_range": [-0.42, 0.03], "r²SCAN's_standard_error": 0.1, "methods'_agreement_beyond_0.05_eV": {"on_each_member's_sign": {"agree": 3, "disagree": 0, "too_close_to_tell": 1}, "on_each_pair's_order": {"agree": 6, "disagree": 0}}}, "barrier_eV": {"count": 4, "mean": {"r²SCAN": 1.22, "PBEsol": 1.41, "RPBE": 1.26}, "r²SCAN's_range": [1.01, 1.64], "r²SCAN's_standard_error": 0.14, "methods'_agreement_beyond_0.05_eV": {"on_each_member's_sign": {"agree": 4, "disagree": 0}, "on_each_pair's_order": {"agree": 5, "disagree": 0, "too_close_to_tell": 1}}}, "activation_over_the_host's_own_atom_eV": {"count": 4, "mean": {"r²SCAN": -0.5, "PBEsol": -0.38, "RPBE": -0.41}, "r²SCAN's_range": [-1.03, 0.34], "r²SCAN's_standard_error": 0.3, "methods'_agreement_beyond_0.05_eV": {"on_each_member's_sign": {"agree": 4, "disagree": 0}, "on_each_pair's_order": {"agree": 6, "disagree": 0}}}}}, "hops": [{"hop": 1, "cell": 1, "between_sites_of": "Ta", "barrier_eV": {"r²SCAN": 1.11, "PBEsol": 1.44, "RPBE": 1.21}, "end_over_start_eV": {"r²SCAN": -0.13, "PBEsol": 0.02, "RPBE": -0.09}, "substitution_energy_eV": {"r²SCAN": 0.47, "PBEsol": 0.53, "RPBE": 0.41}, "binding_to_the_vacancy_eV": {"r²SCAN": 0.03, "PBEsol": 0.01, "RPBE": 0.01}, "activation_over_the_host's_own_atom_eV": {"r²SCAN": -0.82, "PBEsol": -0.73, "RPBE": -0.66}, "barrier_of_the_host's_own_atom_eV": {"r²SCAN": 1.9, "PBEsol": 2.16, "RPBE": 1.85}, "vacancy's_formation_energy_with_no_guest_eV": {"r²SCAN": 2.58, "PBEsol": 2.84, "RPBE": 2.42}, "log10_of_the_hop's_rate_per_s": {"100 °C": {"r²SCAN": -2.1, "PBEsol": -6.6, "RPBE": -3.4, "spread": 4.5}, "400 °C": {"r²SCAN": 4.8, "PBEsol": 2.4, "RPBE": 4.1, "spread": 2.4}}, "in_r²SCAN": {"with_no_vacancy": {"distance_from_the_site_Å": 0.1, "neighbours": {"B": {"count": 8, "shortest_Å": 2.18, "mean_Å": 2.44}, "Ta": {"count": 8, "shortest_Å": 2.89, "mean_Å": 3.11}}, "charge_e": 1.13, "volume_Å³": 10.2, "moment_μB": 0.0}, "at_the_start": {"neighbours": {"B": {"count": 8, "shortest_Å": 2.18, "mean_Å": 2.43}, "Ta": {"count": 7, "shortest_Å": 2.93, "mean_Å": 3.12}}, "charge_e": 1.18, "volume_Å³": 10.4, "moment_μB": 0.7, "cell's_moment_μB": 0.6, "moment's_size_in_each_method_μB": {"r²SCAN": 0.7, "PBEsol": 0.0, "RPBE": 0.0}, "atoms_near": "B 1.74 -1.30 0.12; B 1.06 -1.16 1.68; B 1.10 2.03 0.22; B -0.62 -1.33 1.94; B 1.02 -1.75 -1.36; B -1.54 -1.82 0.60; B -0.40 2.34 1.08; B -0.07 0.73 -2.64; B 0.88 -0.69 -2.69; Ta -1.18 -1.84 -1.95; B -2.04 2.02 0.58; Ta -0.70 2.57 -1.30; Ta 2.73 0.54 1.05; Ta 0.20 0.69 2.95; B -2.83 -1.17 -0.37; Ta 2.04 1.49 -1.78; Ta -2.94 0.77 -1.55; Ta 0.34 -3.33 0.70"}, "at_the_top": {"neighbours": {"B": {"count": 8, "shortest_Å": 2.18, "mean_Å": 2.46}, "Ta": {"count": 4, "shortest_Å": 2.81, "mean_Å": 2.95}}, "charge_e": 1.12, "volume_Å³": 11.4, "moment_μB": 1.5, "cell's_moment_μB": 1.5, "moment's_size_in_each_method_μB": {"r²SCAN": 1.5, "PBEsol": 0.5, "RPBE": 1.1}, "atoms_near": "B -0.94 1.97 0.13; B -0.49 -2.17 0.23; B 0.43 -1.64 1.54; B 0.73 2.14 0.61; B -1.67 -1.45 -0.79; B 2.14 1.64 -0.24; B -2.51 1.19 0.19; B 2.11 -1.44 1.17; Ta -1.86 0.48 -2.06; Ta 1.30 0.36 2.52; Ta 0.42 2.24 -1.81; Ta -0.06 -2.11 -2.41; B 2.78 -1.65 -0.35; B -2.22 -2.34 0.57; B 1.07 0.42 -3.17; B -0.27 -1.42 3.11; B -2.14 2.64 -0.86; B 2.15 -2.12 -1.89"}, "moving_most_across_the_top": "the guest", "at_the_end": {"neighbours": {"B": {"count": 9, "shortest_Å": 2.21, "mean_Å": 2.3}, "Ta": {"count": 6, "shortest_Å": 2.99, "mean_Å": 3.19}}, "charge_e": 1.26, "volume_Å³": 9.9, "moment_μB": 0.0}, "jump_Å": 3.05, "neighbours_left_behind": 11, "other_atoms_that_moved_over_1_Å": [], "band": [[0.0, 0.0], [0.3, 0.18], [0.8, 0.67], [1.2, 1.0], [1.7, 0.92], [2.2, 0.7], [2.7, 0.2], [3.0, -0.23]], "moved_with_spin": true, "rise_in_the_cell's_pressure_from_start_to_top_GPa": 1.11, "estimated_change_at_a_relaxed_volume_eV": {"barrier": 0.05}}}, {"hop": 2, "cell": 1, "between_sites_of": "Ta", "barrier_eV": {"r²SCAN": 1.13, "PBEsol": 1.27, "RPBE": 1.14}, "end_over_start_eV": {"r²SCAN": -0.05, "PBEsol": -0.1, "RPBE": -0.06}, "substitution_energy_eV": {"r²SCAN": 0.02, "PBEsol": 0.12, "RPBE": 0.06}, "binding_to_the_vacancy_eV": {"r²SCAN": -0.24, "PBEsol": -0.25, "RPBE": -0.23}, "activation_over_the_host's_own_atom_eV": {"r²SCAN": -1.03, "PBEsol": -0.96, "RPBE": -0.95}, "barrier_of_the_host's_own_atom_eV": {"r²SCAN": 2.4, "PBEsol": 2.49, "RPBE": 2.32}, "vacancy's_formation_energy_with_no_guest_eV": {"r²SCAN": 2.21, "PBEsol": 2.64, "RPBE": 2.1}, "log10_of_the_hop's_rate_per_s": {"100 °C": {"r²SCAN": -2.4, "PBEsol": -4.3, "RPBE": -2.5, "spread": 1.9}, "400 °C": {"r²SCAN": 4.7, "PBEsol": 3.6, "RPBE": 4.6, "spread": 1.1}}, "in_r²SCAN": {"with_no_vacancy": {"distance_from_the_site_Å": 0.2, "neighbours": {"B": {"count": 10, "shortest_Å": 2.15, "mean_Å": 2.37}, "Ta": {"count": 6, "shortest_Å": 2.97, "mean_Å": 3.1}}, "charge_e": 1.24, "volume_Å³": 9.3, "moment_μB": 0.7, "cell's_moment_μB": 0.7, "moment's_size_in_each_method_μB": {"r²SCAN": 0.7, "PBEsol": 0.0, "RPBE": 0.0}}, "at_the_start": {"neighbours": {"B": {"count": 10, "shortest_Å": 2.14, "mean_Å": 2.39}, "Ta": {"count": 6, "shortest_Å": 2.98, "mean_Å": 3.22}}, "charge_e": 1.28, "volume_Å³": 9.6, "moment_μB": 0.9, "cell's_moment_μB": 0.9, "moment's_size_in_each_method_μB": {"r²SCAN": 0.9, "PBEsol": 0.0, "RPBE": 0.0}, "atoms_near": "B 0.77 1.88 0.69; B 1.20 -1.56 -0.94; B -0.06 2.16 -0.66; B 0.62 0.97 2.02; B 0.57 1.21 -1.94; B -0.42 -2.18 -0.80; B 1.84 0.01 -1.60; B 0.06 -0.46 2.52; B -2.59 0.24 0.22; B 2.17 0.95 1.17; B -2.41 -0.84 1.51; B -1.08 -1.75 2.15; Ta -1.94 1.52 -1.68; Ta -0.08 -0.81 -2.87; Ta 0.97 -2.49 1.50; Ta 3.14 -0.93 0.17; Ta -2.55 -1.59 -1.59; B -1.68 -0.40 2.98; B 0.45 3.50 0.20"}, "at_the_top": {"neighbours": {"B": {"count": 9, "shortest_Å": 2.05, "mean_Å": 2.27}, "Ta": {"count": 3, "shortest_Å": 2.94, "mean_Å": 3.01}}, "charge_e": 1.26, "volume_Å³": 10.0, "moment_μB": 1.2, "cell's_moment_μB": 1.2, "moment's_size_in_each_method_μB": {"r²SCAN": 1.2, "PBEsol": 0.4, "RPBE": 0.8}, "atoms_near": "B -1.81 -0.48 -0.84; B 1.81 0.27 1.04; B -1.47 -1.57 0.47; B 1.90 1.10 -0.35; B 1.14 -1.15 1.55; B -0.65 -1.05 1.92; B 0.96 1.39 -1.63; B -1.99 1.25 -0.47; B -0.03 -2.38 1.08; Ta -0.95 0.88 -2.64; Ta 0.38 0.76 2.84; Ta -2.52 0.28 1.81; B -1.17 2.27 1.98; B 1.53 2.77 -0.81; B 3.34 0.34 0.18; B 0.61 -2.85 -1.82; B 1.64 0.55 -2.98; B 2.20 -2.14 -1.88"}, "moving_most_across_the_top": "the guest", "at_the_end": {"neighbours": {"B": {"count": 10, "shortest_Å": 2.22, "mean_Å": 2.4}, "Ta": {"count": 7, "shortest_Å": 2.91, "mean_Å": 3.12}}, "charge_e": 1.24, "volume_Å³": 9.6, "moment_μB": 0.0}, "jump_Å": 2.92, "neighbours_left_behind": 11, "other_atoms_that_moved_over_1_Å": [], "band": [[0.0, 0.0], [0.6, 0.22], [1.0, 0.75], [1.6, 1.11], [2.1, 0.82], [2.3, 0.57], [2.6, 0.29], [2.9, 0.06]], "moved_with_spin": true, "rise_in_the_cell's_pressure_from_start_to_top_GPa": 0.73, "estimated_change_at_a_relaxed_volume_eV": {"barrier": 0.02}}}, {"hop": 3, "cell": 2, "between_sites_of": "Ta", "barrier_eV": {"r²SCAN": 1.64, "PBEsol": 1.81, "RPBE": 1.65}, "end_over_start_eV": {"r²SCAN": -0.06, "PBEsol": -0.11, "RPBE": -0.06}, "substitution_energy_eV": {"r²SCAN": -0.07, "PBEsol": 0.0, "RPBE": -0.06}, "binding_to_the_vacancy_eV": {"r²SCAN": -0.07, "PBEsol": -0.06, "RPBE": -0.06}, "activation_over_the_host's_own_atom_eV": {"r²SCAN": -0.48, "PBEsol": -0.39, "RPBE": -0.43}, "barrier_of_the_host's_own_atom_eV": {"r²SCAN": 2.2, "PBEsol": 2.27, "RPBE": 2.14}, "vacancy's_formation_energy_with_no_guest_eV": {"r²SCAN": 2.17, "PBEsol": 2.62, "RPBE": 2.06}, "log10_of_the_hop's_rate_per_s": {"100 °C": {"r²SCAN": -9.3, "PBEsol": -11.6, "RPBE": -9.4, "spread": 2.3}, "400 °C": {"r²SCAN": 0.9, "PBEsol": -0.4, "RPBE": 0.8, "spread": 1.3}}, "in_r²SCAN": {"with_no_vacancy": {"distance_from_the_site_Å": 0.1, "neighbours": {"B": {"count": 9, "shortest_Å": 2.07, "mean_Å": 2.36}, "Ta": {"count": 8, "shortest_Å": 2.83, "mean_Å": 3.2}}, "charge_e": 1.18, "volume_Å³": 9.4, "moment_μB": 0.0}, "at_the_start": {"neighbours": {"B": {"count": 9, "shortest_Å": 2.06, "mean_Å": 2.35}, "Ta": {"count": 7, "shortest_Å": 2.92, "mean_Å": 3.25}}, "charge_e": 1.23, "volume_Å³": 9.8, "moment_μB": 0.2, "cell's_moment_μB": 0.2, "atoms_near": "B -0.31 0.87 1.84; B -1.65 -0.47 -1.48; B 1.41 1.17 1.35; B 1.98 -0.13 -1.21; B -0.96 -0.84 1.97; B 2.31 -0.02 0.50; B -0.08 -2.11 1.19; B 1.03 1.26 -1.85; B -1.44 1.93 1.05; B 0.36 2.72 -0.97; Ta 0.44 -0.95 -2.72; Ta 1.49 -0.83 2.51; Ta -2.18 -2.16 0.30; Ta -1.21 1.74 -2.35; B -1.24 3.04 -0.28; B -1.52 -2.13 -2.06; Ta -2.97 0.42 1.51; B -3.01 0.59 -1.39; B 0.83 1.40 3.03; Ta 2.76 2.18 -0.47"}, "at_the_top": {"neighbours": {"B": {"count": 6, "shortest_Å": 2.03, "mean_Å": 2.33}, "Ta": {"count": 4, "shortest_Å": 2.55, "mean_Å": 2.95}}, "charge_e": 1.15, "volume_Å³": 10.7, "moment_μB": 0.9, "cell's_moment_μB": 0.8, "moment's_size_in_each_method_μB": {"r²SCAN": 0.9, "PBEsol": 0.0, "RPBE": 0.5}, "atoms_near": "B -0.60 -0.72 1.80; B -0.46 -1.71 -1.45; B 1.62 1.43 -0.86; B -1.89 1.05 -1.03; B -1.80 -0.58 -1.53; B 1.84 1.45 0.84; Ta 0.10 0.64 -2.47; B -1.38 0.68 2.37; Ta -2.65 -0.68 0.79; B 2.18 0.07 -1.85; B 0.65 -1.67 2.45; Ta 1.03 0.71 2.87; B 2.80 0.17 1.45; B 0.70 2.82 -1.46; B -0.73 2.35 2.15; B 2.21 -1.29 2.05; Ta -0.94 -2.94 1.10; B 0.44 -3.16 -0.88; B 1.00 2.68 1.69; B 3.19 -1.32 0.58; B -2.16 0.67 -2.78; B 3.14 -1.29 -1.16"}, "moving_most_across_the_top": "the guest", "at_the_end": {"neighbours": {"B": {"count": 11, "shortest_Å": 2.21, "mean_Å": 2.41}, "Ta": {"count": 6, "shortest_Å": 2.96, "mean_Å": 3.14}}, "charge_e": 1.26, "volume_Å³": 9.7, "moment_μB": 0.0}, "jump_Å": 2.85, "neighbours_left_behind": 11, "other_atoms_that_moved_over_1_Å": [], "band": [[0.0, 0.0], [0.2, 0.07], [0.6, 0.47], [1.1, 1.28], [1.6, 1.6], [2.3, 1.09], [2.8, 0.17], [2.9, 0.01]], "moved_with_spin": true, "rise_in_the_cell's_pressure_from_start_to_top_GPa": 0.69, "estimated_change_at_a_relaxed_volume_eV": {"barrier": 0.03}}}, {"hop": 4, "cell": 3, "between_sites_of": "Ta", "barrier_eV": {"r²SCAN": 1.01, "PBEsol": 1.13, "RPBE": 1.05}, "end_over_start_eV": {"r²SCAN": -0.32, "PBEsol": -0.38, "RPBE": -0.28}, "substitution_energy_eV": {"r²SCAN": -0.46, "PBEsol": -0.41, "RPBE": -0.42}, "binding_to_the_vacancy_eV": {"r²SCAN": -0.42, "PBEsol": -0.39, "RPBE": -0.37}, "activation_over_the_host's_own_atom_eV": {"r²SCAN": 0.34, "PBEsol": 0.55, "RPBE": 0.41}, "barrier_of_the_host's_own_atom_eV": {"r²SCAN": 1.09, "PBEsol": 0.97, "RPBE": 1.02}, "vacancy's_formation_energy_with_no_guest_eV": {"r²SCAN": 2.67, "PBEsol": 2.96, "RPBE": 2.54}, "log10_of_the_hop's_rate_per_s": {"100 °C": {"r²SCAN": -0.7, "PBEsol": -2.4, "RPBE": -1.3, "spread": 1.7}, "400 °C": {"r²SCAN": 5.6, "PBEsol": 4.7, "RPBE": 5.3, "spread": 0.9}}, "in_r²SCAN": {"with_no_vacancy": {"distance_from_the_site_Å": 0.1, "neighbours": {"B": {"count": 9, "shortest_Å": 2.13, "mean_Å": 2.25}, "Ta": {"count": 7, "shortest_Å": 2.82, "mean_Å": 3.17}}, "charge_e": 1.24, "volume_Å³": 8.7, "moment_μB": 0.0}, "at_the_start": {"neighbours": {"B": {"count": 9, "shortest_Å": 2.15, "mean_Å": 2.27}, "Ta": {"count": 6, "shortest_Å": 3.06, "mean_Å": 3.24}}, "charge_e": 1.28, "volume_Å³": 9.4, "moment_μB": 0.0, "atoms_near": "B -1.14 0.58 1.73; B -0.60 -1.50 -1.44; B 2.11 -0.37 -0.58; B 0.42 1.19 1.86; B -1.36 -1.82 -0.02; B -1.77 0.87 -1.13; B 1.05 -0.94 -1.87; B -1.60 -1.01 1.40; B -0.57 1.97 -1.26; Ta 1.07 -2.83 -0.48; Ta -0.61 0.44 -3.03; Ta 2.64 0.01 1.75; Ta -1.83 2.50 0.67; B 1.42 -2.33 1.79; Ta -0.05 -0.89 3.18; B 3.25 1.12 -0.38; B -3.32 1.01 -0.55; B 1.92 2.23 1.92; B 0.46 2.51 -2.45"}, "at_the_top": {"neighbours": {"B": {"count": 8, "shortest_Å": 2.17, "mean_Å": 2.41}, "Ta": {"count": 6, "shortest_Å": 2.89, "mean_Å": 3.27}}, "charge_e": 1.25, "volume_Å³": 10.3, "moment_μB": 1.5, "cell's_moment_μB": 1.5, "moment's_size_in_each_method_μB": {"r²SCAN": 1.5, "PBEsol": 0.7, "RPBE": 1.1}, "atoms_near": "B -1.66 0.83 -1.12; B -0.53 -0.11 2.13; B 1.33 -1.73 -0.41; B 2.35 -0.27 -0.15; B -0.36 1.20 -2.10; B 0.94 0.89 2.13; B -2.50 -0.55 -0.75; B 0.11 -2.15 -1.58; B -2.02 -0.78 1.86; B -1.56 -2.22 -0.99; Ta 1.60 -0.34 -2.39; B 0.95 2.45 1.43; Ta 1.73 -1.36 2.03; B 2.42 1.50 -1.04; Ta -2.77 1.24 0.94; Ta -1.46 -0.76 -2.83; B -0.47 3.27 1.13; B 2.95 -1.98 0.11; Ta 3.05 1.49 1.15"}, "moving_most_across_the_top": "the guest", "at_the_end": {"neighbours": {"B": {"count": 8, "shortest_Å": 2.22, "mean_Å": 2.33}, "Ta": {"count": 7, "shortest_Å": 3.01, "mean_Å": 3.15}}, "charge_e": 1.23, "volume_Å³": 9.7, "moment_μB": 0.8, "cell's_moment_μB": 0.9, "moment's_size_in_each_method_μB": {"r²SCAN": 0.8, "PBEsol": 0.0, "RPBE": 0.1}}, "jump_Å": 2.75, "neighbours_left_behind": 11, "other_atoms_that_moved_over_1_Å": [], "band": [[0.0, 0.0], [0.1, 0.01], [0.4, 0.42], [1.0, 0.77], [1.6, 1.11], [2.1, 0.65], [2.5, 0.14], [2.8, -0.14]], "moved_with_spin": true, "rise_in_the_cell's_pressure_from_start_to_top_GPa": -0.24, "estimated_change_at_a_relaxed_volume_eV": {"barrier": -0.02}}}], "run_times": ["r²SCAN relaxations and elastic bands in our DFT code, for a hop into a vacancy, 4 runs (119 atoms): 23 to 34 s each on one H200.", "searches for lower electronic states, and single points in r²SCAN, PBEsol and RPBE, in our DFT code, 7 runs (119 to 120 atoms): 27 to 85 s each on one H200.", "a search for paths on the learned potential PET-MAD-S 1.6, 4 runs (119 atoms): 557 to 626 s each on 4 vCPUs (AMD EPYC).", "r²SCAN relaxations and elastic bands in our DFT code, for a hop into a vacancy, 4 runs (119 atoms): 60 to 70 s each on one H100.", "searches for lower electronic states, and single points in r²SCAN, PBEsol and RPBE, in our DFT code, 8 runs (119 to 120 atoms): 28 to 81 s each on one H100.", "r²SCAN relaxations in our DFT code, of a guest on the host's site, 4 runs (120 atoms): 198 to 1,457 s each on 8 vCPUs (AMD EPYC 9755, Intel Xeon).", "r²SCAN relaxation of an element's crystal in our DFT code, 2 runs (1 atoms): 10 to 11 s each on 8 vCPUs (AMD EPYC).", "PBEsol relaxation of an element's crystal in our DFT code, 2 runs (1 atoms): 8 s each on 8 vCPUs (AMD EPYC).", "RPBE relaxation of an element's crystal in our DFT code, 2 runs (1 atoms): 8 to 9 s each on 8 vCPUs (AMD EPYC)."]}